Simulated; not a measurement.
{"formula": "La2CuTiO6", "space_group": "P2_1/c", "property": "effective masses", "method": {"name": "r²SCAN without spin–orbit coupling or phonons, as the bare bands' conductivity masses, averaged over each edge's carriers at 300 K", "program": "The DFT code and BoltzTraP2 26.3.1", "known_error": "We have no test on magnets, whose masses depend strongly on the functional."}, "notes": ["A carrier's mass is the harmonic mean over directions.", "The distance to the next band is the least at one k-point, among the states within 0.1 eV of the edge.", "The moments are held in their order, which a real crystal may have lost at 300 K. Another order, even of nearly the same energy, can halve or double a heavy mass.", "Values are capped at 50 mₑ. A heavier mass is only rough, and the interpolation's noise can make it far too light.", "The remaining notes are on the crystal's structure and ground state.", "r²SCAN can choose the wrong magnetic order, or give one to a crystal that really has none."], "caution": "Some of these results are doubtful; see the notes after them.", "structure": {"cell": {"a": 5.614, "b": 5.741, "c": 9.453, "beta": 126.06}, "sites": [["La", "4e", 0.257, 0.0464, 0.7497], ["Cu", "2a", 0, 0, 0], ["Ti", "2d", 0.5, 0, 0.5], ["O", "4e", 0.1703, 0.0212, 0.2482], ["O", "4e", 0.262, 0.6917, 0.0413], ["O", "4e", 0.3492, 0.2199, 0.0423]], "relaxed_in": "r²SCAN", "starting_structure": "a calculated one from the Materials Project"}, "values": {"electron_mass_mₑ": 2.1, "electron_masses_by_direction_mₑ": {"along b": 1.4, "along a": 1.5, "normal to the ab plane": "over 50"}, "electron_density_of_states_mass_mₑ": 4.0, "effective_density_of_conduction_states_at_300_K_per_cm3": 2e+20, "distance_to_the_next_conduction_band_of_its_spin_eV": 0.0, "hole_mass_mₑ": 1.3, "hole_masses_by_direction_mₑ": {"along a": 0.81, "along b": 0.98, "normal to the ab plane": "over 50"}, "hole_density_of_states_mass_mₑ": 2.7, "effective_density_of_valence_states_at_300_K_per_cm3": 1.1e+20, "distance_to_the_next_valence_band_of_its_spin_eV": 0.0}, "ground_state": {"method": "r²SCAN", "program": "dft", "energy_above_hull_meV_per_atom": 29, "magnetic_order": "antiferromagnetic"}, "notes_on_the_results": {"notes": ["Electrons: 1.36 mₑ along b, 1.47 along a and 82 normal to the ab plane, with a harmonic mean of 2.10. Their density-of-states mass, with all bands and valleys, is 3.97 mₑ. Two bands of one spin meet at the edge.", "Holes: 0.81 mₑ along a, 0.98 along b and 6100 normal to the ab plane, with a harmonic mean of 1.33. Their density-of-states mass, with all bands and valleys, is 2.72 mₑ. At the edge's own wavevector, the next band of its spin lies 0.01 eV lower. Among the states within 0.1 eV of the edge, that vertical distance falls to zero.", "The gap of these bands, 0.53 eV, is well under HSE06's, 2.96, but HSE06 can overstate the gaps of such compounds, so either may be the nearer.", "The magnetic cell is twice as large as the crystal's primitive cell. That folds the bands, so the next band can be the same one, brought from another wavevector.", "The remaining notes are on the crystal's structure and ground state.", "In rougher runs, whose k-points may differ, another magnetic order has nearly the lowest one's energy, and a gap in r²SCAN that is about 0.3 eV wider.", "Without a U, the gap in r²SCAN of a compound with moments on an open d shell can be several times too narrow."]}, "run_times": {"this_property": ["r²SCAN single point with band energies, 8 runs (40 atoms, 80 k-points, spin-polarised): from 49 s (bands at 2 k-points) to 6.9 min (bands at 255 k-points) on 16 vCPUs, summing to 34 min.", "BoltzTraP2, band interpolation and Boltzmann transport (40 atoms, 8 bands, 487 irreducible k-points): 3 s on 4 vCPUs (AMD EPYC).", "Together these used 9.0 vCPU-hours."]}}